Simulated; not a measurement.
{"guest": "W", "face": "Cu(111)", "about": "W in place of Cu, from the face inwards. That bears on whether it gathers at the face of a growing film of Cu, or is buried in it.", "method": "Plane-wave PAW DFT in VASP 6.6.1, with its usual datasets at 450 eV. rev-vdW-DF2 made the structures, from the proposals of the learned potential PET-MAD. RPBE, BEEF-vdW and r²SCAN+rVV10 are single points on those, with all lengths scaled to each one's own lattice. The face is an ideal one, in a small cell with no other defect, and energies are electronic unless they say otherwise. The slab is Cu54, 10.4 Å thick with its lowest 18 atoms held, in a cell of 0.51 nm² by 23.9 Å. Its k-mesh is 3×3 for structures and 7×7 for energies, which are extrapolated from a Gaussian smearing of 0.2 eV, and have a dipole correction. The slab's runs have no spin, and each state was tested for a magnet from one start in rev-vdW-DF2. Against rev-vdW-DF2's, lengths are +2.0% in RPBE, +1.6% in BEEF-vdW, -1.0% in r²SCAN+rVV10. The guest is counted from solid W, and the atom that it replaces from solid Cu.", "search": "One Cu atom was replaced in each of 3 of its planes. At each site, PET-MAD relaxed 32 starts up to 1.5 Å off the site, and DFT the lowest one or two that stayed within 2.4 Å of it and left the other atoms on theirs. Any structure in which whole planes of the film had slid was set aside, even if lower, since these values are for the unfaulted film. The guest may be lower between the atoms, on top of the face, or where a neighbour has filled the site, none of which is sought here, and nor is any barrier.", "known_errors": ["Our check against measurements, mostly quoted ones, had only lone atoms in pure metals, with no halogen and only two on a lattice site. It added the interstitials' zero-point energies. For the deepest H's energy against the enthalpy of solution in the bulk, in 14 cases (H), rev-vdW-DF2 was off by a mean 0.11 eV (24% of their mean size), and by 21% in the changes between them, which met our mark. The first figure is 42% in RPBE, 52% in BEEF-vdW and 23% in r²SCAN+rVV10. For the face's state against the deepest, beside the enthalpy of segregation, in 15 cases (C, S, Si and H), rev-vdW-DF2 was off by a mean 0.29 eV (23% of their mean size), and by 56% in the changes between them, which missed our mark. The first figure is 25% in RPBE, 25% in BEEF-vdW and 30% in r²SCAN+rVV10. Those on a lattice site were off by 0.70 eV (50%) and 0.75 eV (79%), against measurements that we had marked beforehand as weak.", "In random samples, the differences between a case's states and tops moved by a mean 0.01 eV (1% of their mean size) and at most 0.10 eV, in 174 cases, with two more k-points each way in rev-vdW-DF2. Lone atoms' formation energies then moved by a mean 0.01 eV (1% of their mean size) and at most 0.14 eV, in 171 cases. The Bader charges' grid wasn't tested.", "Our DFT code, a second code with its own datasets, differed on the energies between states and tops by a mean 0.02 eV (1% of their mean size) and at most 0.14 eV, in 122 cases, and in r²SCAN+rVV10 by a mean 0.02 eV (1% of their mean size) and at most 0.15 eV, in 122 cases. It didn't repeat the formation energies.", "On lattice sites, a larger slab moved those differences in rev-vdW-DF2 by a mean 0.11 eV (13% of their mean size) and at most 0.53 eV, in 18 cases, and the formation energies by a mean 0.09 eV (5% of their mean size) and at most 0.59 eV, in 20 cases.", "Between the atoms, a larger slab moved those differences in rev-vdW-DF2 by a mean 0.08 eV (4% of their mean size) and at most 0.37 eV, in 9 cases, and the formation energies by a mean 0.05 eV (4% of their mean size) and at most 0.20 eV, in 9 cases.", "With three times the starts, on the same potential, 1 of 119 states and 1 of 15 tops were new or over 0.05 eV lower."], "sites": [{"site_under_the_outermost_atoms_Å": 0.0, "the_guest_lies": "in the site", "formation_energy_eV": {"rev-vdW-DF2": 2.75, "RPBE": 2.77, "BEEF-vdW": 2.93, "r²SCAN+rVV10": 2.89, "range": "0.18 eV, 6% of their mean size", "signs": "agree"}, "energy_over_that_at_4.1_Å_eV": {"rev-vdW-DF2": 0.59, "RPBE": 0.63, "BEEF-vdW": 0.69, "r²SCAN+rVV10": 0.53, "range": "0.16 eV, 26% of their mean size", "signs": "agree"}, "in_rev-vdW-DF2": {"move_off_the_site_Å": 0.04, "height_over_the_clean_face's_outermost_atoms_Å": -0.04, "nearest_neighbours_Å": {"Cu": [2.54, 2.54, 2.54, 2.56, 2.56, 2.56, 2.56, 2.56, 2.56]}, "bader_charge_e": 0.44, "largest_move_of_a_film_atom_Å": 0.06, "it_and_its_neighbours_Å": "W 0.00 0.00 -0.04; Cu 1.29 0.74 -2.10; Cu -1.29 0.74 -2.10; Cu 0.00 -1.49 -2.10; Cu 2.56 0.00 0.06; Cu 1.28 2.22 0.06; Cu -2.56 0.00 0.06; Cu -1.28 -2.22 0.06; Cu -1.28 2.22 0.06; Cu 1.28 -2.22 0.06"}}, {"site_under_the_outermost_atoms_Å": 2.1, "the_guest_lies": "in the site", "formation_energy_eV": {"rev-vdW-DF2": 2.26, "RPBE": 2.24, "BEEF-vdW": 2.36, "r²SCAN+rVV10": 2.46, "range": "0.22 eV, 9% of their mean size", "signs": "agree"}, "energy_over_that_at_4.1_Å_eV": {"rev-vdW-DF2": 0.1, "RPBE": 0.1, "BEEF-vdW": 0.12, "r²SCAN+rVV10": 0.09, "range": "0.03 eV, 29% of their mean size", "signs": "agree"}, "in_rev-vdW-DF2": {"move_off_the_site_Å": 0.09, "height_over_the_clean_face's_outermost_atoms_Å": -1.97, "nearest_neighbours_Å": {"Cu": [2.56, 2.56, 2.56, 2.57, 2.57, 2.58, 2.58, 2.58, 2.58, 2.63, 2.63, 2.63]}, "bader_charge_e": 0.53, "largest_move_of_a_film_atom_Å": 0.11, "it_and_its_neighbours_Å": "W 0.00 0.00 -1.97; Cu 1.29 -0.75 0.10; Cu 0.00 1.50 0.10; Cu -1.30 -0.75 0.10; Cu 2.57 0.00 -2.04; Cu -2.57 0.00 -2.04; Cu 1.28 2.23 -2.04; Cu -1.28 2.23 -2.04; Cu 1.29 -2.23 -2.04; Cu -1.29 -2.23 -2.04; Cu 0.00 -1.48 -4.15; Cu -1.28 0.74 -4.15; Cu 1.28 0.74 -4.15"}}, {"site_under_the_outermost_atoms_Å": 4.1, "the_guest_lies": "in the site", "formation_energy_eV": {"rev-vdW-DF2": 2.16, "RPBE": 2.14, "BEEF-vdW": 2.24, "r²SCAN+rVV10": 2.36, "range": "0.22 eV, 10% of their mean size", "signs": "agree"}, "in_rev-vdW-DF2": {"move_off_the_site_Å": 0.06, "height_over_the_clean_face's_outermost_atoms_Å": -4.09, "nearest_neighbours_Å": {"Cu": [2.57, 2.57, 2.57, 2.57, 2.57, 2.57, 2.58, 2.58, 2.58, 2.61, 2.61, 2.61]}, "bader_charge_e": 0.51, "largest_move_of_a_film_atom_Å": 0.09, "it_and_its_neighbours_Å": "W 0.00 0.00 -4.09; Cu 1.29 -2.23 -4.12; Cu 2.57 0.00 -4.12; Cu 1.28 2.23 -4.12; Cu -2.57 0.00 -4.12; Cu -1.28 2.23 -4.12; Cu -1.29 -2.23 -4.12; Cu 0.00 1.49 -1.97; Cu 1.29 -0.75 -1.97; Cu -1.29 -0.75 -1.97; Cu 0.00 -1.48 -6.23; Cu -1.28 0.74 -6.23; Cu 1.28 0.74 -6.23"}}], "run_times": ["rev-vdW-DF2 single points on a crystal at several volumes in VASP, 2 runs (1 atoms): 403 to 406 s each on 16 vCPUs (AMD EPYC).", "RPBE single points on a crystal at several volumes in VASP, 2 runs (1 atoms): 21 to 24 s each on 16 vCPUs (AMD EPYC).", "BEEF-vdW single points on a crystal at several volumes in VASP, 2 runs (1 atoms): 228 to 333 s each on 16 vCPUs (AMD EPYC, Intel Xeon).", "r²SCAN+rVV10 single points on a crystal at several volumes in VASP, 2 runs (1 atoms): 81 to 94 s each on 16 vCPUs (AMD EPYC).", "a search with the learned potential PET-MAD, 4 runs (54 atoms): 35 to 44 s each on 16 vCPUs (AMD EPYC, Intel Xeon).", "rev-vdW-DF2 relaxation of a slab in VASP, with the learned potential PET-MAD choosing the steps, 5 runs (54 atoms): 352 to 719 s each on 16 vCPUs (AMD EPYC).", "rev-vdW-DF2 single point on a slab in VASP, with Bader's charges by critic2, 4 runs (54 atoms): 702 to 1,190 s each on 16 vCPUs (AMD EPYC).", "RPBE, BEEF-vdW and r²SCAN+rVV10 single points on a slab in VASP, 4 runs (54 atoms): 4,465 to 6,545 s each on 16 vCPUs (AMD EPYC).", "rev-vdW-DF2 test for spin in VASP, 4 runs (54 atoms): 940 to 1,377 s each on 16 vCPUs (AMD EPYC, Intel Xeon)."]}